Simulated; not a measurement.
{"formula": "C8H20AlNO", "space_group": "P-1", "property": "orbital make-up of the electronic states", "method": {"name": "r²SCAN+rVV10, with Löwdin's projections of the states", "program": "our DFT code", "known_error": "In our tests on 61 crystals, our DFT code and VASP agreed within 0.05 eV on a centre and 1 point on a share nine times in ten, but another choice of orbitals often changes a share by 10 to 60% of itself, and typically moves a centre by 0.1 eV, or by 0.3 for an early metal's d and 0.7 for a metal's p."}, "notes": ["Our DFT code projects the states on free atoms' orbitals, made orthogonal by Löwdin's method, and our own script averages over energy, so counts and shares are approximate.", "A shell's centre is the mean energy of the middle 80% of its filled states, over all its element's atoms, and its marks are the means around their 10% and 90% points. Its count includes its share of the bonds, so a formally empty shell has one too.", "Energies are from the valence-band top, and states are counted down to −12 eV. A shell may have gaps between its marks, so its centre is a mean and needn't be a level. Weight in a distant band can pull a mark far out, and the centre too.", "The shares of the highest filled and the lowest empty state are means over any states that are degenerate with them. Those within 0.3 eV can differ, since a flatter band nearby can outweigh that state.", "The remaining notes are on the crystal's structure and ground state.", "In a crystal of molecules, the gap in r²SCAN+rVV10 was typically 35 to 45% narrower than by G₀W₀ in our tests."], "caution": "Some of these results are doubtful; see the notes after them.", "values": {"filled_shells": {"N 2p": {"electrons_per_atom": 3.2, "centre_eV": -4.06, "lower_mark_eV": -9.4, "upper_mark_eV": -0.1}, "H 1s": {"electrons_per_atom": 0.7, "centre_eV": -4.9, "lower_mark_eV": -10.7, "upper_mark_eV": -2.8}, "Al 3p": {"electrons_per_atom": 1.0, "centre_eV": -4.14, "lower_mark_eV": -11.5, "upper_mark_eV": -0.4}, "C 2p": {"electrons_per_atom": 3.2, "centre_eV": -4.14, "lower_mark_eV": -7.0, "upper_mark_eV": -1.9}, "O 2p": {"electrons_per_atom": 4.7, "centre_eV": -4.41, "lower_mark_eV": -8.1, "upper_mark_eV": -1.5}}, "shares_within_0.3_eV_of_the_valence_band_top_percent": {"N 2p": 54, "C 2p": 17, "O 2p": 11, "H 1s": 7, "Al 3p": 3, "the rest": 8}, "shares_within_0.3_eV_of_the_conduction_band_bottom_percent": {"H 1s": 31, "N 2p": 13, "C 2p": 8, "O 2p": 4, "Al 3p": 4, "the rest": 41}, "shares_of_the_highest_filled_state_percent": {"N 2p": 55, "C 2p": 17, "O 2p": 12, "H 1s": 7, "Al 3p": 1, "the rest": 8}, "shares_of_the_lowest_empty_state_percent": {"H 1s": 39, "C 2p": 8, "N 2p": 6, "O 2p": 1, "the rest": 47}}, "structure": {"cell": {"a": 7.793, "b": 8.065, "c": 9.274, "alpha": 67.19, "beta": 84.56, "gamma": 69.69}, "sites": [["N", "2i", 0.2442, 0.4278, 0.2089], ["H", "2i", 0.0331, 0.1918, 0.3932], ["H", "2i", 0.0405, 0.585, 0.3185], ["H", "2i", 0.0537, 0.797, 0.0365], ["H", "2i", 0.0923, 0.3037, 0.5025], ["H", "2i", 0.0806, 0.8919, 0.1714], ["H", "2i", 0.1641, 0.8318, 0.7917], ["H", "2i", 0.2043, 0.0583, 0.5453], ["H", "2i", 0.2495, 0.1219, 0.9344], ["H", "2i", 0.2745, 0.7852, 0.0802], ["H", "2i", 0.2799, 0.7056, 0.6728], ["H", "2i", 0.2619, 0.6926, 0.4116], ["H", "2i", 0.2587, 0.0758, 0.2053], ["H", "2i", 0.2792, 0.2672, 0.7431], ["H", "2i", 0.3158, 0.4427, 0.4967], ["H", "2i", 0.3837, 0.6578, 0.8509], ["H", "2i", 0.41, 0.231, 0.3967], ["H", "2i", 0.437, 0.2027, 0.8938], ["H", "2i", 0.4272, 0.9431, 0.3596], ["H", "2i", 0.4434, 0.5453, 0.3399], ["H", "2i", 0.4742, 0.109, 0.1839], ["Al", "2i", 0.1566, 0.4812, 0.9019], ["C", "2i", 0.1435, 0.7761, 0.1294], ["C", "2i", 0.1466, 0.1969, 0.45], ["C", "2i", 0.1727, 0.5858, 0.265], ["C", "2i", 0.2518, 0.6914, 0.7944], ["C", "2i", 0.2905, 0.2457, 0.8664], ["C", "2i", 0.2948, 0.2354, 0.3348], ["C", "2i", 0.3069, 0.5628, 0.3864], ["C", "2i", 0.3678, 0.0828, 0.2659], ["O", "2i", 0.0999, 0.446, 0.1082]], "relaxed_in": "r²SCAN+rVV10", "starting_structure": "a measured one from the Crystallography Open Database"}, "ground_state": {"method": "r²SCAN+rVV10", "program": "our DFT code", "energy_above_hull_meV_per_atom": 201, "magnetic_order": "none"}, "notes_on_the_results": {"notes": ["What a shell has below the lowest energy that is counted, as in the 2s bands of N, O and F, is left out, so its count can be short. That limit may run through a band here, so the marks and centres of H 1s and Al 3p may depend on it.", "The rest of the states lies in shells that aren't named, such as most elements' outer s, or in no orbital, as between the atoms. At the conduction-band bottom it is so large that the named shells are a poor description.", "The remaining notes are on the crystal's structure and ground state.", "Its volume ends 5% smaller than in the measured structure from which it began. The calculation leaves out thermal and zero-point expansion."]}, "run_times": {"this_property": ["Our DFT code, r²SCAN+rVV10 single point with density of states (62 atoms, 48 k-points, 448-point k-mesh for the density of states): 3.5 min on 16 vCPUs (Intel Xeon)."]}}